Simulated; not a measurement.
{"formula": "YbNi5", "space_group": "P6/mmm", "property": "electric field gradients and quadrupole couplings", "method": {"name": "r²SCAN", "program": "our DFT code", "known_error": "In our tests on 74 crystals, none a known magnet or with a U, 83 quadrupole couplings lay typically 10% from the measured ones, but small ones can be far off, and in four salts with nearly degenerate d orbitals Fe's Mössbauer splittings were mostly 1.6 to 3 times too large."}, "notes": ["The gradients are for atoms at rest. Vzz is the tensor's principal value of largest size. A coupling is the size of eQVzz/h, for the isotope's tabulated quadrupole moment Q (Stone, IAEA, INDC(NDS)-0833, 2021). A site's number counts its element's sites in the structure's order.", "Spin–orbit coupling is left out, which can move the gradients at and beside Yb. In our tests it moved some heavy elements' by next to nothing, and Bi's in Bi₂Se₃ by over half.", "The gradients are those of the magnetic state, whose order, uneven filling of the orbitals or slight distortion can give a site a gradient or an asymmetry that the structure's symmetry forbids. Where it makes a site's atoms differ, the largest is given. An NQR line leaves out the hyperfine field of that order, which would split it.", "The remaining notes are on the crystal's structure and ground state.", "r²SCAN binds trivalent Yb too weakly, by about 0.6 eV for each Yb atom beyond its usual error, and divalent YbCl₂ by 0.4, in our tests against measurement. It also puts Yb's filled 4f levels too high, which narrows the gap of a compound of divalent Yb or closes it.", "r²SCAN can give a metal moments that are too large, or that the real one lacks, and can choose the wrong order."], "caution": "Some of these results are doubtful; see the notes after them.", "structure": {"cell": {"a": 4.832, "c": 3.899}, "sites": [["Yb", "1a", 0, 0, 0], ["Ni", "2c", "1/3", "2/3", 0], ["Ni", "3g", 0.5, 0, 0.5]], "relaxed_in": "r²SCAN", "starting_structure": "a measured one from the Crystallography Open Database"}, "values": {"sites": {"Yb": {"Vzz_1e21_V_per_m2": null}, "Ni1": {"Vzz_1e21_V_per_m2": -0.12, "asymmetry": 0.0, "Vzz_axis": "along c", "isotope": "61Ni", "quadrupole_coupling_size_MHz": 0.475, "highest_NQR_line_MHz": 0.238}, "Ni2": {"Vzz_1e21_V_per_m2": -0.97, "asymmetry": 0.91, "Vzz_axis": "at right angles to c", "isotope": "61Ni", "quadrupole_coupling_size_MHz": 3.81, "highest_NQR_line_MHz": 2.16}}}, "ground_state": {"method": "r²SCAN", "program": "our DFT code", "energy_above_hull_meV_per_atom": 0, "magnetic_order": "ferromagnetic", "kind_of_order_is_decided_in_this_method": false}, "notes_on_the_results": {"notes": ["In 10²¹ V/m², Vzz comes out as −4.91 (asymmetry 0.00) at Yb. That isn't given as a value, since the f shell may be partly filled, and this calculation can't be relied on for which of its orbitals are filled.", "By Löwdin's projections, Ni1's d orbitals hold 8.85 electrons, and dxy + dx²−y² − (dxz + dyz)/2 − dz² is +0.17, with z along the axis of Vzz; Ni2's d orbitals hold 8.82 electrons, and dxy + dx²−y² − (dxz + dyz)/2 − dz² is +0.12, with z along the axis of Vzz. These counts move charge from anions to cations, so they compare only between sites with like neighbours, and to about 0.03 electron. A positive imbalance makes Vzz more positive, but uneven p orbitals, which aren't counted, often outweigh it.", "The gradient at Ni1 and Ni2 is less sure than the known error says. In our repeats of gradients over 0.3 × 10²¹ V/m² that passed our other checks, our DFT code's and VASP's sizes differed by over a quarter at 17 of 48 sites of Ni and 12 of 44 of Ir, against 4% of all others.", "Where the asymmetry is near 1, Vzz's sign and axis say little.", "The remaining notes are on the crystal's structure and ground state.", "The magnetic order is undecided, since the lowest states are too close to rank with confidence.", "Spin–orbit coupling takes the ground state's density of states at the Fermi level from 1.52 to 1.94 per eV per atom. So large a change may come from a sharp peak, and is then unreliable."]}, "run_times": {"this_property": ["Our DFT code, r²SCAN single point with electric field gradients (6 atoms, 6,069 k-points, spin-polarised): 90 s on 16 vCPUs (AMD EPYC).", "Our DFT code, r²SCAN single point with electric field gradients (6 atoms, 2,704 k-points, spin-polarised): 2.9 min on 4 vCPUs (AMD EPYC).", "Our DFT code, r²SCAN single point (6 atoms, 1,400 k-points, spin-polarised): 1.8 min on 4 vCPUs (AMD EPYC).", "Together these used 43 vCPU-minutes."]}}